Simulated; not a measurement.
{"property": "core-level binding energies and their shifts (XPS)", "surface": "Ir(111), with a quarter layer of O in fcc hollows (2×2)", "species": "WOCl4 (tetrachlorooxotungsten), adsorbed whole. Its W is bonded to 1 O of the surface; 2 of its Cl are each bonded to 1 Ir of the surface. Within the slab 2 Ir–O bonds opened.", "structure_from": "r²SCAN+rVV10 in our DFT code relaxed it, after a search with a learned potential. It's the lowest structure found in which the adsorbate stays whole, but the search also met a lower product of a reaction. In that functional it lies at -2.70 eV from the clean slab and the free adsorbate.", "series": ["Core levels after adsorption of compounds of W on Ir(111), with a quarter layer of O in fcc hollows (2×2), changing the ligands"], "slab": "The slab was cut from the bulk crystal, with 4 atomic layers. The lowest 2 are held at the bulk's places. Here its cell has 64 Ir, 5 O, W and 4 Cl in all, on 1.02 nm², which makes 0.98 of the added species per nm².", "definition": "A binding energy is the energy that takes one electron out of that atom's core shell, with the other electrons relaxed and the nuclei held, as in the main line of an X-ray photoelectron spectrum (XPS). It counts from the Fermi level. For a shift from a gas, the clean face's work function is added. A shift is this line less the other, so that a positive one is a higher binding energy. Its initial-state part is the change in the depth of the shell's Kohn–Sham level without a hole, and its final-state part is the rest, which is negative where the hole is better screened. Satellites, multiplets and vibrations are left out.", "method": "Plane-wave PAW DFT in VASP 6.6.1, in r²SCAN, RPBE and PBEsol, all on that one structure, with a cutoff of 450 eV, real-space projectors, Gaussian smearing of 0.15 eV, a shifted 3×3 mesh, and the Coulomb kernel cut off across the vacuum. The PAW files are Ir, O, W_sv_GW and Cl_GW. Each energy is the difference of two self-consistent total energies, with and without the hole (ΔSCF). The hole is spherical and has no spin, and the rest of the core is frozen. The runs have no spin. The electron goes to the Fermi level. Our own classical correction, for a charge and its mirror image with the calculated dipole, takes out the repulsion of the hole's periodic images. Charges are Bader's, from critic2, and count the hole's own. They're only a rough guide to a shift, since a hole makes its atom's basin swell, and the border between two atoms of one element moves easily. So a species' gain of Bader electrons overstates what the hole draws from the slab, most of all where its atom is bonded to the surface. A bond here is a distance within about 0.4 Å of the sum of two covalent radii.", "scale": "The calculation gives only differences, so each functional is made to match one measured line of each element, which no shift depends on: W 4f7/2 at 31.4 eV from the Fermi level in tungsten (as given by the X-Ray Data Booklet); Cl 2p3/2 at 207.39 eV in HCl gas (as given by Beach, 1985); O 1s at 539.9 eV in H2O gas (as given by Ozaki et al., 2016); Ir 4f7/2 at 60.8 eV from the Fermi level in iridium (as given by the X-Ray Data Booklet).", "known_errors": "Our lab check was on faces of metals, clean and with atoms or small molecules. r²SCAN missed 19 measured shifts of the substrate's own top atoms by 0.07 eV on average, or 20% of their mean size (RPBE by 0.06 eV and PBEsol by 0.06 eV), and by 0.1 at most, and had the right sign in 15 of the 15 of 0.2 eV or more. It missed 34 binding energies by 0.20 eV on average, or 0.05% (RPBE by 0.26 eV and PBEsol by 0.27 eV), and by 0.7 at most. In a change of those from one species or surface to another it missed by 0.29 eV, or 23% of the changes' mean size. That met our own marks. It had no case like this one, with such a species on this sort of substrate, so these values' errors may be larger. A transition metal's own line in a compound is less sure: r²SCAN missed 6 measured shifts of Ti, Cr, Fe and Co between gases by 0.45 eV on average, or 18% (HSE06 by 0.30 eV). The scale of W is set in a metallic crystal, and carries over to other materials less well. On such scales r²SCAN's binding energies of gases were off from measurements by -0.1 to +0.1 eV for Sn, -1.2 to -0.3 eV for Ti, -1.1 to -0.3 eV for Cr, +0.3 to +0.4 eV for Fe and +0.2 to +0.9 eV for Co (at most 0.3%), and no other element was tested. A distance between such a line and another element's has that error too, and shifts between like compounds should be surer. On the molecules by which we chose the PAW files, r²SCAN's shifts differed on average from those of all-electron PySCF, whose whole core relaxes, by 0.07 eV for W (1%; 4 molecules; 0.03 eV in the final-state part alone), 0.09 eV for Cl (3%; 7 molecules; 0.03 eV in the final-state part alone) and 0.03 eV for O (2%; 8 molecules; 0.05 eV in the final-state part alone). No all-electron calculation has tested the frozen core of Ir. In tests on Al, Cu or Ru, a line moved by 0.02 eV on average and 0.07 at most with the holes twice as far apart, at the same coverage (6 holes, in PBEsol); by 0.01 eV on average and 0.02 at most with a finer k-mesh (6 holes, in PBEsol); by 0.04 eV on average and 0.14 at most with a cutoff of 600 eV and exact projectors (6 holes, in r²SCAN). At the top of a tall species the holes' distance moved one by 0.11 eV. No thicker slab of a metal was tested. No shift of a surface species from a free molecule was checked against measurements, and such a one also has the error of the face's vacuum level. The lines are for this coverage, and include the field of the species in the other cells. In three PBEsol tests outside metals, a quarter of the coverage moved a line by 0.14 to 0.37 eV, or 14 to 27% of the species' change to the vacuum level. A line also depends on its structure: bonds 0.02 Å shorter moved one molecule's Hf 4f by 0.22 eV.", "doubts_on_the_structure": ["It counts as whole, but has 1 W–Cl bond stretched by over 18%, and so has gone part of the way to a reaction."], "substrate": {"about": "Its own lines are of a hole in a supercell of 64 atoms of the bulk crystal, at the slab's calculated lattice. The scales' crystals have lattices of their own, so even a pure metal's line can differ a little from the one that sets its scale.", "binding_energy_eV": {"Ir 4f7/2": {"r²SCAN": 60.81, "RPBE": 60.81, "PBEsol": 60.81}}, "clean_face's_work_function_eV": {"r²SCAN": 5.71, "RPBE": 5.47, "PBEsol": 5.73}, "work_function_with_the_species_in_r²SCAN_eV": 6.45}, "lines": [{"line": "W 4f7/2", "atom": "W1", "which_is": "W in WOCl4, bonded to O and 4 Cl, and to O of the surface", "atoms_like_it_with_itself": 1, "bond_lengths_ang": {"O": [1.69], "Cl": [2.26, 2.3, 2.58, 2.82], "surface O": [1.8]}, "height_over_the_clean_face's_outermost_heavy_atom_ang": 2.4, "binding_energy_eV": {"r²SCAN": 33.57, "RPBE": 33.36, "PBEsol": 33.28}, "shifts": [{"from": "free WOCl4's W bonded to O and 4 Cl", "eV": {"r²SCAN": -3.6, "RPBE": -3.58, "PBEsol": -3.4}, "initial-state_part_in_r²SCAN_eV": -1.13, "final-state_part_in_r²SCAN_eV": -2.47}], "in_r²SCAN": {"bader_charge_without_and_with_the_hole_e": [2.63, 2.3], "species'_gain_of_bader_electrons_with_the_hole": 0.98, "correction_for_the_hole's_images_already_included_eV": -0.01}}, {"line": "Cl 2p3/2", "atom": "Cl2", "which_is": "Cl in WOCl4, bonded to W, and to Ir of the surface", "atoms_like_it_with_itself": 1, "bond_lengths_ang": {"W": [2.82], "surface Ir": [2.34]}, "height_over_the_clean_face's_outermost_heavy_atom_ang": 1.1, "binding_energy_eV": {"r²SCAN": 197.39, "RPBE": 197.51, "PBEsol": 197.57}, "shifts": [{"from": "free WOCl4's Cl bonded to W", "eV": {"r²SCAN": -2.9, "RPBE": -2.92, "PBEsol": -2.71}, "initial-state_part_in_r²SCAN_eV": -0.47, "final-state_part_in_r²SCAN_eV": -2.43}], "in_r²SCAN": {"bader_charge_without_and_with_the_hole_e": [-0.44, 0.03], "species'_gain_of_bader_electrons_with_the_hole": 0.61, "correction_for_the_hole's_images_already_included_eV": -0.02}}, {"line": "Cl 2p3/2", "atom": "Cl3", "which_is": "Cl in WOCl4, bonded to W, and to Ir of the surface", "atoms_like_it_with_itself": 1, "bond_lengths_ang": {"W": [2.58], "surface Ir": [2.4]}, "height_over_the_clean_face's_outermost_heavy_atom_ang": 1.2, "binding_energy_eV": {"r²SCAN": 197.99, "RPBE": 198.08, "PBEsol": 198.12}, "shifts": [{"from": "free WOCl4's Cl bonded to W", "eV": {"r²SCAN": -2.31, "RPBE": -2.35, "PBEsol": -2.16}, "initial-state_part_in_r²SCAN_eV": 0.14, "final-state_part_in_r²SCAN_eV": -2.45}], "in_r²SCAN": {"bader_charge_without_and_with_the_hole_e": [-0.45, 0.02], "species'_gain_of_bader_electrons_with_the_hole": 0.6, "correction_for_the_hole's_images_already_included_eV": -0.02}}, {"line": "O 1s", "atom": "O4", "which_is": "O in WOCl4, bonded to W", "atoms_like_it_with_itself": 1, "bond_lengths_ang": {"W": [1.69]}, "height_over_the_clean_face's_outermost_heavy_atom_ang": 3.0, "binding_energy_eV": {"r²SCAN": 529.82, "RPBE": 529.86, "PBEsol": 529.95}, "shifts": [{"from": "free WOCl4's O bonded to W", "eV": {"r²SCAN": -3.32, "RPBE": -3.34, "PBEsol": -3.19}, "initial-state_part_in_r²SCAN_eV": -1.28, "final-state_part_in_r²SCAN_eV": -2.04}], "in_r²SCAN": {"bader_charge_without_and_with_the_hole_e": [-0.76, -0.54], "species'_gain_of_bader_electrons_with_the_hole": 0.78, "correction_for_the_hole's_images_already_included_eV": -0.04}}, {"line": "Cl 2p3/2", "atom": "Cl5", "which_is": "Cl in WOCl4, bonded to W", "atoms_like_it_with_itself": 1, "bond_lengths_ang": {"W": [2.3]}, "height_over_the_clean_face's_outermost_heavy_atom_ang": 3.9, "binding_energy_eV": {"r²SCAN": 197.63, "RPBE": 197.74, "PBEsol": 197.75}, "shifts": [{"from": "free WOCl4's Cl bonded to W", "eV": {"r²SCAN": -2.67, "RPBE": -2.68, "PBEsol": -2.53}, "initial-state_part_in_r²SCAN_eV": -0.93, "final-state_part_in_r²SCAN_eV": -1.74}], "in_r²SCAN": {"bader_charge_without_and_with_the_hole_e": [-0.49, 0.06], "species'_gain_of_bader_electrons_with_the_hole": 0.76, "correction_for_the_hole's_images_already_included_eV": -0.15}}, {"line": "Cl 2p3/2", "atom": "Cl6", "which_is": "Cl in WOCl4, bonded to W", "atoms_like_it_with_itself": 1, "bond_lengths_ang": {"W": [2.26]}, "height_over_the_clean_face's_outermost_heavy_atom_ang": 3.3, "binding_energy_eV": {"r²SCAN": 198.16, "RPBE": 198.26, "PBEsol": 198.24}, "shifts": [{"from": "free WOCl4's Cl bonded to W", "eV": {"r²SCAN": -2.14, "RPBE": -2.17, "PBEsol": -2.04}, "initial-state_part_in_r²SCAN_eV": -0.49, "final-state_part_in_r²SCAN_eV": -1.65}], "in_r²SCAN": {"bader_charge_without_and_with_the_hole_e": [-0.45, 0.09], "species'_gain_of_bader_electrons_with_the_hole": 0.68, "correction_for_the_hole's_images_already_included_eV": -0.11}}, {"line": "Ir 4f7/2", "atom": "Ir7", "which_is": "surface Ir bonded to 9 Ir, and to Cl of the species", "atoms_like_it_with_itself": 2, "bond_lengths_ang": {"Ir": "2.68 to 2.75", "species Cl": [2.34]}, "height_over_the_clean_face's_outermost_heavy_atom_ang": -1.2, "binding_energy_eV": {"r²SCAN": 60.52, "RPBE": 60.53, "PBEsol": 60.55}, "shifts": [{"from": "the substrate's own line", "eV": {"r²SCAN": -0.29, "RPBE": -0.27, "PBEsol": -0.26}, "initial-state_part_in_r²SCAN_eV": -0.33, "final-state_part_in_r²SCAN_eV": 0.04}], "in_r²SCAN": {"bader_charge_without_and_with_the_hole_e": [0.12, -0.05], "range_of_the_like_atoms'_initial-state_shifts_from_this_one_eV": [0.0, 0.18], "correction_for_the_hole's_images_already_included_eV": 0.0}}, {"line": "O 1s", "atom": "O8", "which_is": "surface O bonded to Ir, and to W of the species", "atoms_like_it_with_itself": 1, "bond_lengths_ang": {"Ir": [1.98], "species W": [1.8]}, "height_over_the_clean_face's_outermost_heavy_atom_ang": 0.8, "binding_energy_eV": {"r²SCAN": 529.97, "RPBE": 530.03, "PBEsol": 530.21}, "in_r²SCAN": {"bader_charge_without_and_with_the_hole_e": [-0.95, -0.66], "correction_for_the_hole's_images_already_included_eV": -0.02}}], "agreement_of_the_functionals": {"shifts_whose_sign_they_agree_on": 7, "shifts_whose_sign_they_disagree_on": 0, "their_mean_span": "0.15 eV, or 6% of the shifts' mean size"}, "clean_face's_top_atoms'_binding_energies_in_r²SCAN_eV": ["O bonded to 3 Ir, 0.0 Å deep: 530.22", "Ir bonded to O and 9 Ir, 1.2 Å deep: 60.71", "Ir bonded to 9 Ir, 1.3 Å deep: 60.08", "Ir bonded to 12 Ir, 3.4 Å deep: 60.88"], "structure": {"about": "In Å, with z along the outward normal. The atoms with lines are numbered, and the rest of the species and the slab's nearest atoms follow.", "cell_ang": [[10.844, 0.0, 0.0], [-5.422, 9.391, 0.0], [0.0, 0.0, 22.0]], "atoms": ["W1 0.00 0.00 0.00", "Cl2 -1.79 -1.78 -1.26", "Cl3 1.52 -1.68 -1.24", "O4 1.29 0.88 0.64", "Cl5 -0.06 -1.75 1.50", "Cl6 -1.81 1.05 0.86", "Ir7 -1.58 -1.71 -3.60", "O8 -0.11 0.70 -1.65", "Ir -0.21 0.66 -3.63", "Ir 1.17 -1.73 -3.61", "Ir -0.23 -0.94 -5.77", "Ir -1.57 -3.26 -5.82", "Ir -2.92 -0.93 -5.83", "Ir -3.00 -4.04 -3.60", "Ir -4.31 -1.78 -3.61", "Ir -0.18 -4.08 -3.62", "Ir -2.93 0.69 -3.62", "O -4.31 -0.16 -2.38", "O -1.60 -4.84 -2.37", "Ir 1.14 2.97 -3.68", "Ir -1.59 2.96 -3.62", "Ir 2.53 0.67 -3.69", "Ir 3.83 -1.69 -3.68", "Ir 2.46 -4.06 -3.61"]}, "run_times": ["the ground state of a slab in VASP, in PBEsol and then RPBE and then r²SCAN (74 atoms): 3,779 s on 16 vCPUs (Intel Xeon).", "a core hole of a slab in VASP, in PBEsol and then RPBE and then r²SCAN, 8 runs (74 atoms): 1,925 to 3,852 s each on 16 vCPUs (AMD EPYC, Intel Xeon)."]}